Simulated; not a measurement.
{"formula": "GdFe(CN)6·4H2O", "space_group": "Cmcm", "property": "Bader charges", "method": {"name": "r²SCAN+rVV10, with Bader's analysis of the density", "program": "our DFT code", "known_error": "In our tests on over 100 crystals, our DFT code's and VASP's mean charges of an element differed by 0.01 e in the median, and by about 0.3 e at most, in perchlorates, where our DFT code's match a calculation with all the electrons."}, "notes": ["Sites are numbered by element in the order of the structure's list, and are given only where an element's atoms differ by 0.05 e or more.", "A Bader charge is not an oxidation state: in a salt it's usually smaller, and in an alloy it also counts how the atoms share the space.", "Our own script averages the atoms' charges, and gives any maximum of the density on a bond between two like atoms of a non-metal or metalloid to those atoms.", "The remaining notes are on the crystal's structure and ground state.", "Without a U, the gap in r²SCAN+rVV10 of a compound with moments on an open d shell can be several times too narrow.", "r²SCAN+rVV10 can choose the wrong magnetic order, or give one to a crystal that really has none."], "caution": "The crystal's structure or ground state is in some doubt; see the notes after the results.", "values": {"mean_charges_e": {"Gd": 2.31, "Fe": 1.22, "C": 0.88, "O": -1.24, "N": -1.48, "H": 0.63}, "charges_of_unlike_sites_e": {"O1": -1.21, "O2": -1.28}, "mean_basin_volumes_Å3": {"Gd": 14.2, "Fe": 7.7, "C": 10.8, "O": 19.2, "N": 20.1, "H": 2.1}}, "structure": {"cell": {"a": 7.389, "b": 12.643, "c": 13.378}, "sites": [["Gd", "4c", 0, 0.3209, 0.25], ["Fe", "4a", 0, 0, 0], ["C", "8f", 0, 0.1386, 0.0538], ["C", "16h", 0.1853, 0.0456, 0.5887], ["O", "8f", 0, 0.3471, 0.6028], ["O", "8g", 0.245, 0.7081, 0.25], ["N", "8f", 0, 0.2232, 0.088], ["N", "16h", 0.1995, 0.4253, 0.1409], ["H", "8f", 0, 0.3159, 0.5362], ["H", "8f", 0, 0.423, 0.5938], ["H", "16h", 0.1719, 0.3091, 0.6912]], "relaxed_in": "r²SCAN+rVV10", "starting_structure": "a measured one from the Crystallography Open Database"}, "ground_state": {"method": "r²SCAN+rVV10", "program": "our DFT code", "energy_above_hull_meV_per_atom": 260, "magnetic_order": "ferrimagnetic", "kind_of_order_is_decided_in_this_method": false}, "notes_on_the_results": {"notes": ["The basins leave out 3% of the cell, where the density is under 0.001 electrons per bohr³.", "The remaining notes are on the crystal's structure and ground state.", "The magnetic order is undecided, since the lowest states are too close to rank with confidence.", "The gap depends on the order: in r²SCAN+rVV10 and on the same k-points, another state, with opposed spins and no net moment, has a gap that is 0.11 eV wider."]}, "run_times": {"this_property": ["Our DFT code, r²SCAN+rVV10 single point with Bader charges (52 atoms, 64 k-points, spin-polarised): 2.8 min on 16 vCPUs (AMD EPYC)."]}}